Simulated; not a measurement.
{"fragment": "CH3CHNC(CH3)NC(CH2)CH3", "formula": "C7H12N2", "face": "δ-Ni₂Si(100)", "about": "Part of a network of reactions for the thermal atomic layer deposition of Ni2Si on itself. The slab was cut from the crystal at rev-vdW-DF2's lattice (a = 5.016, b = 3.715, c = 7.040 Å), and is 6.9 Å thick, with its lowest 44% of atoms held and Ni outermost. In rev-vdW-DF2 it had the lowest surface energy, by only 1 to 3%, of 57 endings of 9 low-index faces that aren't polar, each in its smallest cell, at chemical potentials midway between those of the film's equilibria with its two neighbouring solids. In rev-vdW-DF2's tests of this slab with Cl, CO and an adatom, a finer k-mesh than the energies' moved an energy of adsorption by up to 0.007 eV (0.5%), a wider cell (where the site was the same) by 0.009 eV (0.7%), and more held layers by 0.07 eV (5.0%), where the percentages are of those energies' mean size. The film is taken to be this form of the crystal, though it may grow in another, or be amorphous.", "method": "Plane-wave PAW DFT. rev-vdW-DF2 made the structures and vibrations, from starts that learned potentials proposed, and r²SCAN+rVV10, optB88-vdW and RPBE are single points on those structures. optB88-vdW is close kin to rev-vdW-DF2, so their agreement shows little, and RPBE has no dispersion, so it binds large fragments too weakly. A star marks what is adsorbed. Each fragment is alone in its cell on a clean face, where a film that grows is crowded and rough. Energies are electronic, with no zero-point energy unless they say so. The slab is Ni48Si24, with its lowest 32 atoms held, in a cell of 1.05 nm² by 25 Å, with a dipole correction. Its k-mesh is 2×2 shifted for structures and 3×3 for energies, which are extrapolated from a Gaussian smearing of 0.2 eV. Each energy had a search for lower electronic states. rev-vdW-DF2's also tested for a magnet, and the other methods have spin only where it found one. Free molecules and solids were relaxed in rev-vdW-DF2 too, in cells and meshes of their own, and each method has one cutoff for them and the slab. Atoms count as bonded within 1.22 times the sum of their covalent radii plus 0.1 Å, and hollows of different stacking aren't told apart. Wavenumbers are with the slab held still, so by the reduced mass the stretch of a bond to one of its atoms is too low, by up to about half where that atom is much the lighter.", "search": "The learned potential PET-MAD relaxed 112 starts, which were made by docking it at random sites. It then tried 96 changes to the lowest. Another learned potential relaxed 144 more starts. DFT relaxed 3 of the proposed structures.", "known_errors": ["Against 9 binding energies of H, O and small molecules on Ru, Rh and Ir, derived from measurements, the mean absolute error was 0.33 eV (29% of the mean size) in rev-vdW-DF2, 0.49 (43%) in r²SCAN+rVV10, 0.33 (29%) in optB88-vdW and 0.29 (25%) in RPBE. In rev-vdW-DF2, all of them were too strong. RPBE's error is mostly that of NH₃ and two alkanes, which it binds too weakly or not at all. In rev-vdW-DF2, 7 differences between them of over 0.2 eV (0.61 on average) were 25% off, and 100% had the right sign. So rev-vdW-DF2 missed our pass mark (0.2 eV and 25%, with differences under 50% off and 85% right in sign). Trends between faces are barely tested. No measured case had a halogen, a precursor or a large ligand, or was on Mo or a compound.", "A random 75 early fragments were searched again, about three times as hard and from another seed. In rev-vdW-DF2 that found a state over 0.1 eV lower (3% of a mean formation energy) in 6 of them, by at most 0.8 eV. The larger ones among them had had about 50 to 65 starts on PET-MAD, where later ones have 112."], "adsorption_energy_eV": {"reaction": "CH3CHNC(CH3)NC(CH2)CH3(g) → CH3CHNC(CH3)NC(CH2)CH3*", "rev-vdW-DF2": -3.11, "r²SCAN+rVV10": -3.53, "optB88-vdW": -3.08, "RPBE": -0.99, "range": "2.54 eV, 95% of their mean size (0.45 eV without RPBE)", "signs": "agree"}, "formation_energy_eV": {"reaction": "7 CH4(g) + 2 NH3(g) → CH3CHNC(CH3)NC(CH2)CH3* + 11 H2(g)", "rev-vdW-DF2": 5.67, "r²SCAN+rVV10": 6.39, "optB88-vdW": 5.56, "RPBE": 8.9, "range": "3.34 eV, 50% of their mean size (0.83 eV without RPBE)", "signs": "agree"}, "desorption": {"about": "Whole, by detailed balance with an ideal gas, assuming that every collision sticks with no barrier, on 15 sites a nm². It may react sooner. The adsorbate's atoms vibrate harmonically on a rigid slab, with imaginary modes and those under 50 cm⁻¹ raised to that, which understates the entropy of what is loosely bound.", "°C": [200, 300, 400], "rev-vdW-DF2_zero_point_change_on_adsorbing_eV": 0.07, "free_energy_of_adsorption_at_10_Pa_eV": {"rev-vdW-DF2": [-1.42, -1.08, -0.73], "r²SCAN+rVV10": [-1.84, -1.5, -1.15], "optB88-vdW": [-1.39, -1.05, -0.7]}, "log10_rate_constant_per_s": {"rev-vdW-DF2": [-11.3, -5.7, -1.7], "r²SCAN+rVV10": [-15.8, -9.3, -4.9], "optB88-vdW": [-11.0, -5.4, -1.5], "range": [4.8, 3.9, 3.4]}, "unbound_at_this_structure_or_too_weakly_bound_for_a_rate_in": ["RPBE"]}, "in_rev-vdW-DF2": {"bonded": "C to 1 Ni (×3); N to 1 Ni; N to 1 Si", "bonds_to_the_slab_Å": {"C1–Ni(s)": [2.06], "C4–Ni(s)": [2.3], "N9–Ni(s)": [1.96], "N15–Si(s)": [1.83], "C16–Ni(s)": [2.01]}, "own_bonds_Å": {"C1–C4": 1.4, "C4–C5": 1.5, "C4–N9": 1.41, "N9–C10": 1.34, "C10–C11": 1.5, "C10–N15": 1.34, "N15–C16": 1.46, "C16–C18": 1.52}, "bader_charge_e": -0.92, "bader_charges_e": {"C1": -0.14, "C4": 0.31, "C5": 0.03, "N9": -1.12, "C10": 1.01, "C11": 0.02, "N15": -1.41, "C16": 0.18, "C18": 0.03}, "work_function_eV": {"clean": 4.95, "with_it": 3.9}, "d_band_centre_of_the_bonded_atoms_when_clean_eV": -1.44, "largest_move_of_a_slab_atom_Å": 0.38, "wavenumbers_cm-1": "74 81 102 115 172 197 205 220 222 240 254 268 297 356 362 414 461 484 496 543 587 691 734 815 841 845 894 924 966 998 1002 1006 1020 1036 1092 1134 1244 1292 1327 1342 1351 1357 1388 1402 1405 1413 1422 1426 1430 1457 1469 2886 2908 2935 2944 2955 2967 3004 3007 3026 3046 3062 3134", "poses_and_their_eV_above_it_on_the_structures_mesh": [["C to 1 Ni (×3); N to 1 Ni; N to 1 Si", 0.0], ["C to 1 Ni (×3); N to 1 Ni; N to 1 Si", 0.1], ["C to 1 Ni (×3); N to 1 Ni; N to 1 Si", 0.19]], "structure_Å": "C1 0.00 0.00 2.12; H2 -0.84 -0.68 2.21; H3 -0.13 0.98 2.59; C4 1.31 -0.47 1.97; C5 2.48 0.38 2.40; H6 2.24 1.45 2.34; H7 3.38 0.19 1.79; H8 2.73 0.12 3.44; N9 1.63 -1.80 1.63; C10 0.86 -2.82 2.02; C11 0.07 -2.84 3.29; H12 -1.01 -2.83 3.09; H13 0.28 -3.76 3.85; H14 0.32 -1.97 3.92; N15 0.84 -3.90 1.22; C16 0.06 -5.11 1.44; H17 -0.91 -4.87 1.91; C18 0.83 -6.15 2.24; H19 1.74 -6.47 1.71; H20 0.20 -7.04 2.40; H21 1.13 -5.75 3.22; Ni(s) 0.21 0.29 0.10; Ni(s) 2.74 -2.02 0.03; Si(s) 1.26 -3.81 -0.55; Ni(s) -0.32 -5.59 -0.48"}, "run_times": ["a search for a fragment's poses with the learned potential PET-MAD (93 atoms): 841 s on 16 vCPUs (AMD EPYC).", "relaxations with a learned potential, and not DFT (93 atoms): 32 s on one shared H100.", "rev-vdW-DF2 relaxation of a slab, 4 runs (72 to 93 atoms): 23 to 225 s each on 16 vCPUs (AMD EPYC, Intel Xeon).", "rev-vdW-DF2 single point on a slab, with a search for lower electronic states, 3 runs (72 to 93 atoms): 17 to 446 s each on 16 vCPUs (AMD EPYC, Intel Xeon).", "r²SCAN+rVV10 single point on a slab, with a search for lower electronic states, 2 runs (72 to 93 atoms): 100 to 490 s each on 16 vCPUs (AMD EPYC, Intel Xeon).", "optB88-vdW single point on a slab, with a search for lower electronic states, 2 runs (72 to 93 atoms): 37 to 83 s each on 16 vCPUs (AMD EPYC, Intel Xeon).", "RPBE single point on a slab, with a search for lower electronic states, 2 runs (72 to 93 atoms): 30 to 47 s each on 16 vCPUs (AMD EPYC).", "rev-vdW-DF2 force constants of an adsorbate by finite differences in the DFT code, 4 runs (93 atoms): 442 to 949 s each on 16 vCPUs (AMD EPYC, Intel Xeon)."]}